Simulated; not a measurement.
{"formula": "ZrTe2At2", "space_group": "P-1", "property": "electric field gradients and quadrupole couplings", "method": {"name": "r²SCAN+rVV10", "program": "dft", "known_error": "In our tests on 74 crystals, 83 quadrupole couplings of various elements lay typically 10% from the measured ones, and within 25% four times in five, though small ones can be far off."}, "notes": ["The gradients are for atoms at rest. Vzz is the tensor's principal value of largest size. A coupling is the size of eQVzz/h, for the isotope's tabulated quadrupole moment Q (Stone, IAEA, INDC(NDS)-0833, 2021). A site's number counts its element's sites in the structure's order.", "Spin–orbit coupling is left out, which can move the gradients at and beside Te and At. In our tests it moved some heavy elements' by next to nothing, and Bi's in Bi₂Se₃ by over half.", "We haven't compared a gradient at At1 and At2 with measurement, so the known error doesn't cover it.", "The remaining notes are on the crystal's structure and ground state.", "Nearly all the compounds of At from which the hull is built are copies of like elements' compounds, so a missing competing phase is likelier than usual.", "Spin–orbit coupling, left out unless a result names it, is strong in At. In our r²SCAN tests it raised four astatides' formation energies by 0.2 eV per At atom, lowered KAtF₄'s by as much, and narrowed the astatides' gaps by up to 0.9 eV.", "The ground state's two gaps alone don't show whether spin–orbit coupling has inverted the bands.", "Without spin–orbit coupling, a narrow gap in r²SCAN+rVV10 of a compound of Sb, Te, Hg or Tl can be too wide as well as too narrow.", "With spin–orbit coupling a gap in r²SCAN+rVV10 is usually too narrow, unless the bands are inverted, so it needn't be nearer the real one than the gap without."], "caution": "Some of these results are doubtful; see the notes after them.", "structure": {"cell": {"a": 7.592, "b": 7.757, "c": 8, "alpha": 67.93, "beta": 69.26, "gamma": 60.79}, "sites": [["Zr", "2i", 0.1316, 0.2303, 0.0023], ["Te", "2i", 0.0833, 0.5862, 0.6717], ["Te", "2i", 0.2608, 0.4674, 0.1141], ["At", "2i", 0.1765, 0.9848, 0.7567], ["At", "2i", 0.41, 0.8509, 0.2444]], "relaxed_in": "r²SCAN+rVV10", "starting_structure": "a guess, made by putting other elements into another crystal's structure, with its cell estimated from like compounds, by learned potentials and a fit to DFT's volumes"}, "values": {"sites": {"Zr": {"Vzz_1e21_V_per_m2": -1.8, "asymmetry": 0.6, "Vzz_axis": "at 35° to its shortest bond (to Te)", "isotope": "91Zr", "quadrupole_coupling_size_MHz": 7.66, "highest_NQR_line_MHz": 2.17}, "Te1": {"Vzz_1e21_V_per_m2": 59.4, "asymmetry": 0.08}, "Te2": {"Vzz_1e21_V_per_m2": 61.4, "asymmetry": 0.11}, "At1": {"Vzz_1e21_V_per_m2": -54.4, "asymmetry": 0.88}, "At2": {"Vzz_1e21_V_per_m2": -59.1, "asymmetry": 0.74}}}, "ground_state": {"method": "r²SCAN+rVV10", "program": "dft", "energy_above_hull_meV_per_atom": 16, "magnetic_order": "none"}, "notes_on_the_results": {"notes": ["Where the asymmetry is near 1, Vzz's sign and axis say little."]}, "run_times": {"this_property": ["r²SCAN+rVV10 single point with electric field gradients (10 atoms, 5×5×5 k-mesh): 28 s on 16 vCPUs (Intel Xeon)."]}}